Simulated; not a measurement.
{"material": "amorphous Ti₅₉Ta₄₁ oxide", "family": "optical oxide films and glasses", "design": {"base": "Ti", "second": "Ta", "second_percent": 41, "third": null, "third_percent": 0, "fourth": null, "fourth_percent": 0}, "nominal_atomic_percent": {"O": 68.8, "Ta": 12.79, "Ti": 18.41}, "method": "One cell of this glass, which learned potentials quenched from the melt and DFT then relaxed. One cell's values scatter about the glass's. Springs kept the hot anions from pairing. So fast a quench leaves more disorder than a real glass has, and the composition may really crystallise or unmix. VASP then calculated the cells in r²SCAN+rVV10 at one k-point, without spin. A cell counts as relaxed if no force is over 0.15 eV/Å. A learned potential proposes how the ions follow a strain or a field, and directions in which it slides are pinned. That can leave one cell's modulus a fifth too high. The moduli are Voigt's averages, an upper bound. Neighbours are counted within 1.32 times the cation's usual distance to its three nearest anions, and their means are over the cations. The mean bond length averages each kind of bond's median. The formation energy is from the elements' crystals and molecules, whose runs had their own cutoff and k-meshes, with no correction. The electrons' responses are plain r²SCAN's. The spectrum is of independent electrons on a finer mesh, with the empty bands raised by HSE06's shift. Tauc's line is fitted where α is 30,000 to 200,000 per cm, and no gap is given where it ends well below the cells' lowest transitions. The index is at 633 nm, from ε∞ in a finite field, with that spectrum's dispersion.", "check_against_measurements": {"summary": "Against measurements on dense films and bulk glasses of oxides and oxynitrides, this method's mean error, and its root-mean-square error in a change, were: density 1% low and 5% (45 cases); Young's modulus 18% low and 21% (29 cases); index 1% high and 3% (34 cases); dielectric constant κ 3% low and 37% (76 cases); Tauc gap 13% low and 23% (31 cases, and 1 with no value). Over amorphous materials of all sorts, they were 1% high and 2% for 50 bond lengths, and 1% high and 13% for 53 coordination numbers. No formation energy or thermal conductivity was compared.", "properties": {"density": {"bar": "met", "least_change_taken_as_resolved": "12%"}, "Young's modulus": {"bar": "missed, with an error in a change of 21% (23% among films), against a bar of 11% and 64% for predicting no change", "least_change_taken_as_resolved": "26%"}, "refractive index": {"bar": "missed, with an error in a change of 4.1% among films, against a bar of 3.5% and 19% for predicting no change", "least_change_taken_as_resolved": "7%"}, "dielectric constant κ": {"bar": "missed, with an error in a change of 37% (45% among films), against a bar of 15% and 90% for predicting no change", "least_change_taken_as_resolved": "57%"}, "Tauc gap": {"bar": "missed, with an error in a change of 23%, against a bar of 9% and 39% for predicting no change", "least_change_taken_as_resolved": "26%"}, "mean bond length": {"bar": "missed, with an error in a change of 2.7% among films, against a bar of 2% and 22% for predicting no change", "least_change_taken_as_resolved": "4%"}, "mean coordination number": {"bar": "missed, with an error in a change of 13% (15% among films), against a bar of 10% and 69% for predicting no change", "least_change_taken_as_resolved": "17%"}}}, "atoms_in_the_cell": {"O": 66, "Ta": 12, "Ti": 18}, "density_g_per_cm3": 5.521, "youngs_modulus_gpa": 86.033, "mean_coordination": 5.433, "mean_bond_length_angstrom": 1.937, "formation_energy_ev_per_atom": -3.153, "static_dielectric_constant": 20.459, "refractive_index": 2.225, "tauc_gap_ev": 4.282, "bulk_modulus_gpa": 63.954, "shear_modulus_gpa": 33.717, "electronic_dielectric_constant": 4.704, "hse06_gap_between_levels_at_gamma_ev": 4.361, "failures": [], "structure_from_the_learned_potential": {"cubic_cell_side_angstrom": 10.728, "positions_angstrom": {"O": [[2.032, 2.989, 8.887], [3.448, 3.528, 1.509], [10.683, 3.384, 6.309], [0.282, 1.675, 3.296], [9.723, 0.103, 0.228], [6.592, 4.364, 5.664], [2.152, 6.115, 8.791], [3.207, 0.866, 0.573], [0.194, 6.455, 1.362], [0.849, 9.729, 2.467], [7.155, 8.461, 1.557], [4.925, 0.636, 9.061], [3.733, 1.802, 4.142], [8.232, 6.036, 1.094], [2.36, 0.607, 8.523], [2.003, 10.119, 4.81], [6.986, 4.352, 2.626], [3.619, 5.378, 5.496], [0.714, 9.122, 7.974], [7.179, 0.315, 10.589], [6.54, 10.659, 2.722], [1.408, 4.28, 0.255], [2.65, 2.688, 6.508], [2.415, 7.566, 3.837], [8.954, 8.656, 0.031], [9.917, 4.692, 4.004], [8.173, 6.87, 8.935], [4.219, 2.817, 9.762], [5.409, 6.97, 3.942], [10.238, 2.109, 8.863], [4.711, 4.338, 3.508], [0.761, 1.923, 0.615], [7.327, 1.491, 8.291], [1.355, 9.726, 10.509], [8.672, 2.158, 4.405], [10.222, 4.882, 9.561], [2.807, 6.804, 0.628], [6.528, 3.651, 9.528], [7.589, 9.01, 4.232], [6.603, 9.559, 7.711], [10.432, 8.785, 5.445], [5.247, 2.667, 7.276], [0.527, 0.842, 6.53], [5.841, 5.738, 7.925], [10.658, 6.355, 6.982], [8.412, 4.386, 7.555], [5.119, 7.723, 6.519], [4.656, 8.61, 1.615], [0.14, 7.398, 9.547], [10.155, 7.468, 3.502], [9.015, 0.087, 2.642], [9.841, 4.07, 1.606], [7.946, 7.312, 6.48], [5.269, 5.73, 0.762], [1.632, 3.684, 4.198], [5.861, 2.385, 1.068], [8.746, 10.63, 5.877], [4.12, 0.344, 6.772], [4.582, 9.373, 4.301], [6.26, 0.734, 5.423], [9.367, 10.22, 8.478], [3.756, 8.624, 9.645], [8.532, 2.494, 10.65], [2.499, 7.779, 6.473], [6.071, 7.699, 9.789], [8.02, 6.376, 3.873]], "Ta": [[3.669, 0.151, 4.965], [5.285, 4.089, 1.661], [1.311, 6.122, 10.549], [6.507, 7.631, 7.756], [10.208, 3.316, 10.709], [7.84, 0.499, 4.366], [6.536, 4.076, 7.683], [2.595, 2.672, 0.106], [3.763, 7.173, 5.193], [9.548, 5.83, 2.492], [3.045, 10.329, 9.901], [6.395, 5.308, 4.128]], "Ti": [[6.05, 1.951, 10.059], [9.406, 5.751, 8.146], [5.926, 8.967, 2.966], [0.829, 2.375, 7.461], [0.047, 0.55, 1.983], [10.427, 3.078, 4.487], [8.77, 7.849, 4.878], [6.033, 0.477, 7.314], [1.29, 7.312, 7.734], [8.052, 10.112, 1.137], [8.779, 1.043, 9.426], [4.49, 7.485, 0.259], [10.303, 10.121, 6.777], [7.687, 7.338, 0.035], [10.511, 9.254, 9.728], [3.181, 3.534, 4.821], [3.624, 2.051, 8.028], [1.001, 8.683, 3.933]]}}, "structure_relaxed_by_dft": {"cubic_cell_side_angstrom": 10.714, "positions_angstrom": {"O": [[2.043, 3.015, 8.858], [3.476, 3.572, 1.459], [10.674, 3.371, 6.293], [0.286, 1.647, 3.304], [9.708, 0.106, 0.229], [6.563, 4.391, 5.677], [2.165, 6.099, 8.794], [3.222, 0.864, 0.593], [0.227, 6.402, 1.41], [0.829, 9.696, 2.461], [7.121, 8.417, 1.559], [4.92, 0.606, 9.059], [3.742, 1.82, 4.107], [8.252, 6.017, 1.081], [2.346, 0.636, 8.54], [2.037, 10.124, 4.788], [7.003, 4.343, 2.614], [3.644, 5.384, 5.432], [0.715, 9.121, 7.978], [7.171, 0.287, 10.572], [6.523, 10.631, 2.699], [1.393, 4.251, 0.23], [2.645, 2.692, 6.481], [2.421, 7.56, 3.782], [8.955, 8.633, 0.08], [9.888, 4.688, 4.049], [8.174, 6.905, 8.927], [4.218, 2.788, 9.736], [5.407, 6.983, 3.89], [10.234, 2.119, 8.866], [4.723, 4.324, 3.457], [0.763, 1.917, 0.627], [7.318, 1.489, 8.286], [1.37, 9.738, 10.508], [8.654, 2.139, 4.393], [10.18, 4.904, 9.6], [2.826, 6.774, 0.652], [6.5, 3.65, 9.547], [7.581, 9.011, 4.216], [6.58, 9.551, 7.673], [10.413, 8.797, 5.438], [5.259, 2.642, 7.273], [0.519, 0.831, 6.517], [5.825, 5.732, 7.961], [10.639, 6.367, 7.012], [8.405, 4.37, 7.571], [5.106, 7.689, 6.508], [4.61, 8.672, 1.564], [0.16, 7.396, 9.575], [10.153, 7.444, 3.525], [8.999, 0.086, 2.639], [9.821, 4.028, 1.649], [7.931, 7.317, 6.469], [5.329, 5.774, 0.749], [1.628, 3.689, 4.167], [5.864, 2.346, 1.082], [8.695, 10.632, 5.896], [4.099, 0.358, 6.781], [4.566, 9.33, 4.299], [6.18, 0.697, 5.372], [9.338, 10.189, 8.491], [3.716, 8.588, 9.601], [8.506, 2.476, 10.64], [2.469, 7.765, 6.43], [6.065, 7.738, 9.767], [7.999, 6.376, 3.851]], "Ta": [[3.708, 0.173, 4.952], [5.331, 4.094, 1.612], [1.31, 6.119, 10.56], [6.497, 7.625, 7.752], [10.186, 3.31, 0.001], [7.812, 0.477, 4.347], [6.53, 4.075, 7.686], [2.593, 2.669, 0.1], [3.761, 7.195, 5.153], [9.529, 5.804, 2.516], [3.082, 10.324, 9.889], [6.363, 5.308, 4.115]], "Ti": [[6.052, 1.93, 10.059], [9.389, 5.747, 8.164], [5.871, 8.94, 2.93], [0.828, 2.366, 7.451], [0.056, 0.54, 1.972], [10.401, 3.058, 4.477], [8.758, 7.844, 4.868], [6.019, 0.485, 7.284], [1.309, 7.304, 7.743], [8.033, 10.08, 1.148], [8.77, 1.039, 9.41], [4.483, 7.482, 0.245], [10.273, 10.103, 6.783], [7.674, 7.323, 0.045], [10.509, 9.251, 9.746], [3.181, 3.54, 4.786], [3.611, 2.059, 8.013], [1.014, 8.671, 3.936]]}}, "run_times": ["melt and quench on the learned potential PET-MAD-S 1.6 (with VASP's single points, to correct its pressure), 2 runs (96 to 103 atoms): 7,412 to 14,691 s each on 4 vCPUs (AMD EPYC).", "r²SCAN+rVV10 relaxation in VASP, 6 runs (96 to 103 atoms): 533 to 8,308 s each on 16 vCPUs (AMD EPYC, Intel Xeon).", "r²SCAN response to a field in VASP, 4 runs (96 to 103 atoms): 867 to 3,500 s each on 16 vCPUs (AMD EPYC, Intel Xeon).", "r²SCAN+rVV10 force constants in VASP, 4 runs (96 to 103 atoms): 612 to 958 s each on 16 vCPUs (AMD EPYC).", "r²SCAN+rVV10 elastic constants in VASP, 6 runs (96 to 103 atoms): 899 to 1,619 s each on 16 vCPUs (AMD EPYC, Intel Xeon).", "HSE06 levels in VASP, 4 runs (96 to 103 atoms): 180 to 322 s each on 16 vCPUs (AMD EPYC, Intel Xeon).", "r²SCAN optical spectrum in VASP, 4 runs (96 to 103 atoms): 924 to 1,248 s each on 16 vCPUs (AMD EPYC).", "melt and quench on the learned potential PET-MAD-S 1.6, 4 runs (96 atoms): 8,002 to 9,063 s each on 4 vCPUs (AMD EPYC)."]}